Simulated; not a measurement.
{"series": "Added H atoms in amorphous In–W–Zn oxide (In:W:Zn = 3:1:2)", "what_changes": "the site", "about": "These values are gathered from the members' own records, and the series may have further members that aren't given here. A pair of members is compared in the methods that have both. The methods disagree on it if two put it in opposite orders, each by more than any stated margin, and it's otherwise too close to tell if one is within that margin. Signs are counted likewise. A percentage is null where the mean size is within the margin. Agreement between methods doesn't show that they're right.", "quantities": [{"quantity": "the level (+1/−1) from the conduction edge, in eV", "methods_and_checks": ["Plane-wave PAW DFT, in periodic amorphous cells of 52 to 72 metal atoms that a learned potential quenched and r²SCAN relaxed. r²SCAN found the structures, and the hybrids are single points there. DD-PBE0 has 1/ε∞ of exact exchange, and HISS is a double range-separated hybrid. \"HSE06, relaxed\" is no single point, but has each structure converged again in HSE06. At each charge DFT relaxed starting structures about the site, and for a full shell that stayed there a learned potential proposed more. The lowest form at the site was taken, which needn't be the lowest in the cell. Where hops were searched, it then settled, step by step, into any lower minimum that it reaches with its electrons kept, either over less than 0.2 eV or, if that minimum is no hop away, by a way no higher than its lowest hop. Values are for the settled form unless they say otherwise. No search was made for single electrons on one or two W ions, which r²SCAN may not hold. H was searched throughout one sphere, of radius 3.5 Å about an O, so its forms lie at different places. At +1 it's a hydroxyl. At −1 it was searched as H⁻ on metal, and separately as a hydroxyl beside two electrons that metals trap within 4.2 Å of the H, and a level takes the lower of those in each method unless it says otherwise. That second search mostly began by drawing two metals together as the O between them made way, or by making room for a lone pair on any Sn, Sb or Ge. It had no learned potential, hops or settling, so how fast its form arises is unknown, and charge 0 wasn't started from it. A formation energy has the Fermi level at the conduction edge, counts O from ½O₂ and H from ½H₂ at rest, and has Kumagai and Oba's correction for a charge's images. A level (q/q′) is the Fermi level at which those charges tie. Levels are counted from the same method's conduction edge in the perfect cell, with its atoms at rest, so a negative one is in the gap and a positive one in the band. A site that has no such form, as one that traps nothing, has no value. A random sample of defects was repeated, across some tens of amorphous oxides of In or Sn with various other cations. From each method's conduction edge, 136 levels lay on average 0.53 eV higher in r²SCAN than in the RPA with G₀W₀'s edge, and 0.38 higher in HSE06 (20 and 14% of G₀W₀'s gap). DD-PBE0's and HISS's differed from the RPA's by 2 and 4% of it (root mean squares), though their gaps are 19 and 23% wider. None of those was a one-electron level, or that of a hydroxyl's own search. Shallow forms may ionise in a larger cell. Nothing that this method gives for defects in this film has been checked against measurements. Against six measured amorphous oxides with Sn or Mg, HSE06's gaps were on average 31% too narrow, and HISS's and DD-PBE0's 12 and 15% off (root mean squares). What follows is of the same method in oxides of In, Ga and Zn alone. We found no measured thermodynamic level or formation energy of this defect in an amorphous film, so those and their trends with composition are unchecked. r²SCAN and HSE06 make H a shallow donor in crystalline ZnO, In₂O₃ and β-Ga₂O₃, as H or muonium is observed to be, while DD-PBE0 and HISS put its (+1/−1) level 0.3 eV under β-Ga₂O₃'s conduction edge. In dense amorphous InGaZnO₄ each method makes the lowest H⁺ stabler than the lowest H⁻ up to the conduction edge, in all eight cells, and in HSE06 no neutral atom was stable at any of 58 sites, as measured carriers and muons imply. A hydroxyl beside two trapped electrons, which was searched after that check, is stabler than the cell's lowest H⁺ at the edge in one of them in DD-PBE0 and HISS, and in none in r²SCAN or HSE06. With no bar set, H⁻'s filled level there (at the 50 or so sites where it stood out from the valence band) was on average 27% shallower in HSE06 than a measured state that grows with H but may be OH's, and 3 to 6% deeper in HISS and DD-PBE0. Five of hydrogen's harmonic wavenumbers in crystalline ZnO and In₂O₃ were 5.3% from measured ones in r²SCAN (root mean square, with the stretches' anharmonicity taken out), which just misses our bar of 5%. HSE06's gap of amorphous InGaZnO₄ is 21% under measured ones, and DD-PBE0's and HISS's are 8 to 9% over."], "members": [{"member": "cell 1, site 108", "r²SCAN": 0.66}, {"member": "cell 1, site 63", "r²SCAN": 0.32}, {"member": "cell 1, site 86"}, {"member": "cell 2, site 113", "r²SCAN": -0.02}, {"member": "cell 2, site 117", "r²SCAN": 0.2}, {"member": "cell 2, site 154", "r²SCAN": 0.19}, {"member": "cell 3, site 118", "r²SCAN": 0.37}, {"member": "cell 3, site 70", "r²SCAN": 0.35}, {"member": "cell 3, site 93"}, {"member": "cell 4, site 132", "r²SCAN": 0.65}, {"member": "cell 4, site 153", "note": "Its defect led to a lower form of the cell.", "r²SCAN": 0.35}, {"member": "cell 4, site 76", "r²SCAN": 0.4}, {"member": "cell 5, site 111"}, {"member": "cell 5, site 116"}, {"member": "cell 5, site 118"}, {"member": "cell 6, site 151", "r²SCAN": -0.04}, {"member": "cell 6, site 67", "note": "Its defect led to a lower form of the cell.", "r²SCAN": -0.24}, {"member": "cell 6, site 97", "r²SCAN": 0.09}]}, {"quantity": "the level (+1/−1) from the conduction edge once each charge has made the most downhill of its lowest few hops, if any, in eV", "methods_and_checks": ["Plane-wave PAW DFT, in periodic amorphous cells of 52 to 72 metal atoms that a learned potential quenched and r²SCAN relaxed. r²SCAN found the structures, and the hybrids are single points there. DD-PBE0 has 1/ε∞ of exact exchange, and HISS is a double range-separated hybrid. \"HSE06, relaxed\" is no single point, but has each structure converged again in HSE06. At each charge DFT relaxed starting structures about the site, and for a full shell that stayed there a learned potential proposed more. The lowest form at the site was taken, which needn't be the lowest in the cell. Where hops were searched, it then settled, step by step, into any lower minimum that it reaches with its electrons kept, either over less than 0.2 eV or, if that minimum is no hop away, by a way no higher than its lowest hop. Values are for the settled form unless they say otherwise. No search was made for single electrons on one or two W ions, which r²SCAN may not hold. H was searched throughout one sphere, of radius 3.5 Å about an O, so its forms lie at different places. At +1 it's a hydroxyl. At −1 it was searched as H⁻ on metal, and separately as a hydroxyl beside two electrons that metals trap within 4.2 Å of the H, and a level takes the lower of those in each method unless it says otherwise. That second search mostly began by drawing two metals together as the O between them made way, or by making room for a lone pair on any Sn, Sb or Ge. It had no learned potential, hops or settling, so how fast its form arises is unknown, and charge 0 wasn't started from it. A formation energy has the Fermi level at the conduction edge, counts O from ½O₂ and H from ½H₂ at rest, and has Kumagai and Oba's correction for a charge's images. A level (q/q′) is the Fermi level at which those charges tie. Levels are counted from the same method's conduction edge in the perfect cell, with its atoms at rest, so a negative one is in the gap and a positive one in the band. A site that has no such form, as one that traps nothing, has no value. A random sample of defects was repeated, across some tens of amorphous oxides of In or Sn with various other cations. From each method's conduction edge, 136 levels lay on average 0.53 eV higher in r²SCAN than in the RPA with G₀W₀'s edge, and 0.38 higher in HSE06 (20 and 14% of G₀W₀'s gap). DD-PBE0's and HISS's differed from the RPA's by 2 and 4% of it (root mean squares), though their gaps are 19 and 23% wider. None of those was a one-electron level, or that of a hydroxyl's own search. Shallow forms may ionise in a larger cell. Nothing that this method gives for defects in this film has been checked against measurements. Against six measured amorphous oxides with Sn or Mg, HSE06's gaps were on average 31% too narrow, and HISS's and DD-PBE0's 12 and 15% off (root mean squares). What follows is of the same method in oxides of In, Ga and Zn alone. We found no measured thermodynamic level or formation energy of this defect in an amorphous film, so those and their trends with composition are unchecked. r²SCAN and HSE06 make H a shallow donor in crystalline ZnO, In₂O₃ and β-Ga₂O₃, as H or muonium is observed to be, while DD-PBE0 and HISS put its (+1/−1) level 0.3 eV under β-Ga₂O₃'s conduction edge. In dense amorphous InGaZnO₄ each method makes the lowest H⁺ stabler than the lowest H⁻ up to the conduction edge, in all eight cells, and in HSE06 no neutral atom was stable at any of 58 sites, as measured carriers and muons imply. A hydroxyl beside two trapped electrons, which was searched after that check, is stabler than the cell's lowest H⁺ at the edge in one of them in DD-PBE0 and HISS, and in none in r²SCAN or HSE06. With no bar set, H⁻'s filled level there (at the 50 or so sites where it stood out from the valence band) was on average 27% shallower in HSE06 than a measured state that grows with H but may be OH's, and 3 to 6% deeper in HISS and DD-PBE0. Five of hydrogen's harmonic wavenumbers in crystalline ZnO and In₂O₃ were 5.3% from measured ones in r²SCAN (root mean square, with the stretches' anharmonicity taken out), which just misses our bar of 5%. HSE06's gap of amorphous InGaZnO₄ is 21% under measured ones, and DD-PBE0's and HISS's are 8 to 9% over."], "members": [{"member": "cell 1, site 108", "r²SCAN": 0.66}, {"member": "cell 1, site 63", "r²SCAN": 0.32}, {"member": "cell 1, site 86"}, {"member": "cell 2, site 113", "r²SCAN": -0.02}, {"member": "cell 2, site 117", "r²SCAN": 0.26}, {"member": "cell 2, site 154", "r²SCAN": 0.19}, {"member": "cell 3, site 118", "r²SCAN": 0.23}, {"member": "cell 3, site 70", "r²SCAN": 0.35}, {"member": "cell 3, site 93"}, {"member": "cell 4, site 132", "r²SCAN": 0.71}, {"member": "cell 4, site 153", "note": "Its defect led to a lower form of the cell.", "r²SCAN": 0.35}, {"member": "cell 4, site 76", "r²SCAN": 0.4}, {"member": "cell 5, site 111"}, {"member": "cell 5, site 116"}, {"member": "cell 5, site 118"}, {"member": "cell 6, site 151", "r²SCAN": -0.04}, {"member": "cell 6, site 67", "note": "Its defect led to a lower form of the cell.", "r²SCAN": -0.24}, {"member": "cell 6, site 97", "r²SCAN": 0.09}]}, {"quantity": "the formation energy at charge +1, in eV"}, {"quantity": "the formation energy at charge −1, in eV"}, {"quantity": "the level (+1/−1) from the conduction edge with H⁻ alone at −1, in eV", "methods_and_checks": ["Plane-wave PAW DFT, in periodic amorphous cells of 52 to 72 metal atoms that a learned potential quenched and r²SCAN relaxed. r²SCAN found the structures, and the hybrids are single points there. DD-PBE0 has 1/ε∞ of exact exchange, and HISS is a double range-separated hybrid. \"HSE06, relaxed\" is no single point, but has each structure converged again in HSE06. At each charge DFT relaxed starting structures about the site, and for a full shell that stayed there a learned potential proposed more. The lowest form at the site was taken, which needn't be the lowest in the cell. Where hops were searched, it then settled, step by step, into any lower minimum that it reaches with its electrons kept, either over less than 0.2 eV or, if that minimum is no hop away, by a way no higher than its lowest hop. Values are for the settled form unless they say otherwise. No search was made for single electrons on one or two W ions, which r²SCAN may not hold. H was searched throughout one sphere, of radius 3.5 Å about an O, so its forms lie at different places. At +1 it's a hydroxyl. At −1 it was searched as H⁻ on metal, and separately as a hydroxyl beside two electrons that metals trap within 4.2 Å of the H, and a level takes the lower of those in each method unless it says otherwise. That second search mostly began by drawing two metals together as the O between them made way, or by making room for a lone pair on any Sn, Sb or Ge. It had no learned potential, hops or settling, so how fast its form arises is unknown, and charge 0 wasn't started from it. A formation energy has the Fermi level at the conduction edge, counts O from ½O₂ and H from ½H₂ at rest, and has Kumagai and Oba's correction for a charge's images. A level (q/q′) is the Fermi level at which those charges tie. Levels are counted from the same method's conduction edge in the perfect cell, with its atoms at rest, so a negative one is in the gap and a positive one in the band. A site that has no such form, as one that traps nothing, has no value. A random sample of defects was repeated, across some tens of amorphous oxides of In or Sn with various other cations. From each method's conduction edge, 136 levels lay on average 0.53 eV higher in r²SCAN than in the RPA with G₀W₀'s edge, and 0.38 higher in HSE06 (20 and 14% of G₀W₀'s gap). DD-PBE0's and HISS's differed from the RPA's by 2 and 4% of it (root mean squares), though their gaps are 19 and 23% wider. None of those was a one-electron level, or that of a hydroxyl's own search. Shallow forms may ionise in a larger cell. Nothing that this method gives for defects in this film has been checked against measurements. Against six measured amorphous oxides with Sn or Mg, HSE06's gaps were on average 31% too narrow, and HISS's and DD-PBE0's 12 and 15% off (root mean squares). What follows is of the same method in oxides of In, Ga and Zn alone. We found no measured thermodynamic level or formation energy of this defect in an amorphous film, so those and their trends with composition are unchecked. r²SCAN and HSE06 make H a shallow donor in crystalline ZnO, In₂O₃ and β-Ga₂O₃, as H or muonium is observed to be, while DD-PBE0 and HISS put its (+1/−1) level 0.3 eV under β-Ga₂O₃'s conduction edge. In dense amorphous InGaZnO₄ each method makes the lowest H⁺ stabler than the lowest H⁻ up to the conduction edge, in all eight cells, and in HSE06 no neutral atom was stable at any of 58 sites, as measured carriers and muons imply. A hydroxyl beside two trapped electrons, which was searched after that check, is stabler than the cell's lowest H⁺ at the edge in one of them in DD-PBE0 and HISS, and in none in r²SCAN or HSE06. With no bar set, H⁻'s filled level there (at the 50 or so sites where it stood out from the valence band) was on average 27% shallower in HSE06 than a measured state that grows with H but may be OH's, and 3 to 6% deeper in HISS and DD-PBE0. Five of hydrogen's harmonic wavenumbers in crystalline ZnO and In₂O₃ were 5.3% from measured ones in r²SCAN (root mean square, with the stretches' anharmonicity taken out), which just misses our bar of 5%. HSE06's gap of amorphous InGaZnO₄ is 21% under measured ones, and DD-PBE0's and HISS's are 8 to 9% over."], "members": [{"member": "cell 1, site 108", "r²SCAN": 0.98}, {"member": "cell 1, site 63", "r²SCAN": 0.61}, {"member": "cell 1, site 86", "r²SCAN": 0.45}, {"member": "cell 2, site 113"}, {"member": "cell 2, site 117"}, {"member": "cell 2, site 154", "r²SCAN": 0.3}, {"member": "cell 3, site 118", "r²SCAN": 0.63}, {"member": "cell 3, site 70"}, {"member": "cell 3, site 93", "r²SCAN": 0.8}, {"member": "cell 4, site 132", "r²SCAN": 0.7}, {"member": "cell 4, site 153", "note": "Its defect led to a lower form of the cell.", "r²SCAN": 0.68}, {"member": "cell 4, site 76", "r²SCAN": 0.51}, {"member": "cell 5, site 111", "r²SCAN": 0.5}, {"member": "cell 5, site 116"}, {"member": "cell 5, site 118", "r²SCAN": 0.32}, {"member": "cell 6, site 151", "r²SCAN": 0.07}, {"member": "cell 6, site 67", "note": "Its defect led to a lower form of the cell.", "r²SCAN": 0.65}, {"member": "cell 6, site 97", "r²SCAN": 0.44}]}, {"quantity": "the formation energy at charge −1 with H⁻ alone, in eV"}, {"quantity": "the energy at charge −1 of the hydroxyl beside trapped electrons, over H⁻'s, in eV", "methods_and_checks": ["Plane-wave PAW DFT, in periodic amorphous cells of 52 to 72 metal atoms that a learned potential quenched and r²SCAN relaxed. r²SCAN found the structures, and the hybrids are single points there. DD-PBE0 has 1/ε∞ of exact exchange, and HISS is a double range-separated hybrid. \"HSE06, relaxed\" is no single point, but has each structure converged again in HSE06. At each charge DFT relaxed starting structures about the site, and for a full shell that stayed there a learned potential proposed more. The lowest form at the site was taken, which needn't be the lowest in the cell. Where hops were searched, it then settled, step by step, into any lower minimum that it reaches with its electrons kept, either over less than 0.2 eV or, if that minimum is no hop away, by a way no higher than its lowest hop. Values are for the settled form unless they say otherwise. No search was made for single electrons on one or two W ions, which r²SCAN may not hold. H was searched throughout one sphere, of radius 3.5 Å about an O, so its forms lie at different places. At +1 it's a hydroxyl. At −1 it was searched as H⁻ on metal, and separately as a hydroxyl beside two electrons that metals trap within 4.2 Å of the H, and a level takes the lower of those in each method unless it says otherwise. That second search mostly began by drawing two metals together as the O between them made way, or by making room for a lone pair on any Sn, Sb or Ge. It had no learned potential, hops or settling, so how fast its form arises is unknown, and charge 0 wasn't started from it. A formation energy has the Fermi level at the conduction edge, counts O from ½O₂ and H from ½H₂ at rest, and has Kumagai and Oba's correction for a charge's images. A level (q/q′) is the Fermi level at which those charges tie. Levels are counted from the same method's conduction edge in the perfect cell, with its atoms at rest, so a negative one is in the gap and a positive one in the band. A site that has no such form, as one that traps nothing, has no value. A random sample of defects was repeated, across some tens of amorphous oxides of In or Sn with various other cations. From each method's conduction edge, 136 levels lay on average 0.53 eV higher in r²SCAN than in the RPA with G₀W₀'s edge, and 0.38 higher in HSE06 (20 and 14% of G₀W₀'s gap). DD-PBE0's and HISS's differed from the RPA's by 2 and 4% of it (root mean squares), though their gaps are 19 and 23% wider. None of those was a one-electron level, or that of a hydroxyl's own search. Shallow forms may ionise in a larger cell. Nothing that this method gives for defects in this film has been checked against measurements. Against six measured amorphous oxides with Sn or Mg, HSE06's gaps were on average 31% too narrow, and HISS's and DD-PBE0's 12 and 15% off (root mean squares). What follows is of the same method in oxides of In, Ga and Zn alone. We found no measured thermodynamic level or formation energy of this defect in an amorphous film, so those and their trends with composition are unchecked. r²SCAN and HSE06 make H a shallow donor in crystalline ZnO, In₂O₃ and β-Ga₂O₃, as H or muonium is observed to be, while DD-PBE0 and HISS put its (+1/−1) level 0.3 eV under β-Ga₂O₃'s conduction edge. In dense amorphous InGaZnO₄ each method makes the lowest H⁺ stabler than the lowest H⁻ up to the conduction edge, in all eight cells, and in HSE06 no neutral atom was stable at any of 58 sites, as measured carriers and muons imply. A hydroxyl beside two trapped electrons, which was searched after that check, is stabler than the cell's lowest H⁺ at the edge in one of them in DD-PBE0 and HISS, and in none in r²SCAN or HSE06. With no bar set, H⁻'s filled level there (at the 50 or so sites where it stood out from the valence band) was on average 27% shallower in HSE06 than a measured state that grows with H but may be OH's, and 3 to 6% deeper in HISS and DD-PBE0. Five of hydrogen's harmonic wavenumbers in crystalline ZnO and In₂O₃ were 5.3% from measured ones in r²SCAN (root mean square, with the stretches' anharmonicity taken out), which just misses our bar of 5%. HSE06's gap of amorphous InGaZnO₄ is 21% under measured ones, and DD-PBE0's and HISS's are 8 to 9% over."], "members": [{"member": "cell 1, site 108", "r²SCAN": -0.65}, {"member": "cell 1, site 63", "r²SCAN": -0.58}, {"member": "cell 1, site 86", "r²SCAN": -0.38}, {"member": "cell 2, site 113", "r²SCAN": -0.65}, {"member": "cell 2, site 117", "r²SCAN": -0.56}, {"member": "cell 2, site 154", "r²SCAN": -0.22}, {"member": "cell 3, site 118", "r²SCAN": -0.51}, {"member": "cell 3, site 70", "r²SCAN": -0.16}, {"member": "cell 3, site 93", "r²SCAN": -0.74}, {"member": "cell 4, site 132", "r²SCAN": -0.11}, {"member": "cell 4, site 153", "note": "Its defect led to a lower form of the cell.", "r²SCAN": -0.66}, {"member": "cell 4, site 76", "r²SCAN": -0.21}, {"member": "cell 5, site 111", "r²SCAN": -0.49}, {"member": "cell 5, site 116", "r²SCAN": 0.0}, {"member": "cell 5, site 118"}, {"member": "cell 6, site 151", "r²SCAN": -0.22}, {"member": "cell 6, site 67", "note": "Its defect led to a lower form of the cell.", "r²SCAN": -1.79}, {"member": "cell 6, site 97", "r²SCAN": -0.7}]}, {"quantity": "the barrier of the lowest hop found at charge −1 (H moves among the metals), in eV", "methods_and_checks": ["Plane-wave PAW DFT, in periodic amorphous cells of 52 to 72 metal atoms that a learned potential quenched and r²SCAN relaxed. r²SCAN found the structures, and the hybrids are single points there. DD-PBE0 has 1/ε∞ of exact exchange, and HISS is a double range-separated hybrid. \"HSE06, relaxed\" is no single point, but has each structure converged again in HSE06. At each charge DFT relaxed starting structures about the site, and for a full shell that stayed there a learned potential proposed more. The lowest form at the site was taken, which needn't be the lowest in the cell. Where hops were searched, it then settled, step by step, into any lower minimum that it reaches with its electrons kept, either over less than 0.2 eV or, if that minimum is no hop away, by a way no higher than its lowest hop. Values are for the settled form unless they say otherwise. No search was made for single electrons on one or two W ions, which r²SCAN may not hold. H was searched throughout one sphere, of radius 3.5 Å about an O, so its forms lie at different places. At +1 it's a hydroxyl. At −1 it was searched as H⁻ on metal, and separately as a hydroxyl beside two electrons that metals trap within 4.2 Å of the H, and a level takes the lower of those in each method unless it says otherwise. That second search mostly began by drawing two metals together as the O between them made way, or by making room for a lone pair on any Sn, Sb or Ge. It had no learned potential, hops or settling, so how fast its form arises is unknown, and charge 0 wasn't started from it. A hop moves an O or H by over 1.5 Å to another site, or changes what an H is bonded to. It keeps any trapped electrons at every minimum and saddle on its way, and in r²SCAN has a barrier back of at least 0.15 eV. Its barrier is r²SCAN's highest saddle over the start, with no zero-point energy or correction for images. Where it has several, those within 0.1 eV of that one were tested too, and some lower ones, as where its prefactor is large. Its rate adds the waiting time over any of them that lengthens the wait by a quarter or more in some method. An untested one may still be the slowest. A rate is along that one way, and counts no time in any minimum but the start. A hop's end may fall further. A single hop may be undone, so these aren't the activation energies of diffusion. A hop is a site's lowest of its sort in r²SCAN, even where the defect would sooner ionise. A site has no value where none of that sort was converged, and may have none where its search suggests a lower one, so those that have one needn't be typical. Nor has it one in a method in which the hop is shallow, with a filled level at its start or a counted saddle over the conduction edge or within 0.3 eV of it. A random sample of defects was repeated, across some tens of amorphous oxides of In or Sn with various other cations. Against the RPA at the same structures, 227 barriers differed by 14% of their mean in r²SCAN, 8% in HSE06, 7% in DD-PBE0 and 18% in HISS (root mean squares). On average r²SCAN's were 7% lower, and HISS's 7% higher. The following tests are of the same methods in amorphous In–Ga–Zn oxides, and not in this film. Converged again in cells eight times as large, in r²SCAN at the lower cutoff, 61 barriers moved by 0.10 eV (root mean square; 12% of their mean), and most where the defect rearranges the film widely. Nine more had saddles whose filled level lay over r²SCAN's conduction edge or within 0.3 eV of it, and at least four of those ionised. Even with their electrons kept at the defect, the nine fell by 25% on average (17% in HSE06 at those structures), and two by over 75%. Nothing that this method gives for defects in this film has been checked against measurements. Against six measured amorphous oxides with Sn or Mg, HSE06's gaps were on average 31% too narrow, and HISS's and DD-PBE0's 12 and 15% off (root mean squares). What follows is of the same method in oxides of In, Ga and Zn alone. We found no measurement of single hops in a film, or of H⁻'s, so only H⁺'s long-range diffusion was tested. For H⁺ in crystalline In₂O₃, HSE06's diffusivity at 450 °C was 6 times the measured one, within our bar of 30 times, but its activation energy was 44% (0.21 eV) too high, which misses our bar of 25%. In amorphous InGaZnO₄, HSE06's diffusivity (a geometric mean of eight cells) was off from four measured ones by a factor of 12 (from the logarithms' root mean square), within the bar of 30, being about 12 times too low at 100 °C and 19 times too high at 400. Its activation energy was 54% (0.44 eV) over the slope through those four, which misses the bar of 25%, and the other methods' were 46 to 68% over. The search was widened after the first comparison, in which HSE06 had a factor of 14 and 61%. The four are from one study, by way of a later paper's figure, of films rich in H whose ratio we took to be 1:1:1, and don't lie on one line: deuterium's slope up to 200 °C is 0.89 eV, and H's from 300 °C is 1.29. In crystalline ZnO, where we set no bar as measured slopes disagree, HSE06's diffusivity at 300 °C was about 85 times two measured ones, which traps may lower. Models of films' anneals and transistors' drift that were built on like calculations have missed their tests against measurements."], "members": [{"member": "cell 1, site 108", "note": "Its own metals are In2Zn. In r²SCAN it would probably ionise first.", "r²SCAN": 0.64}, {"member": "cell 1, site 63", "note": "Its own metals are InZn.", "r²SCAN": 0.39}, {"member": "cell 1, site 86", "note": "Its own metals are InW.", "r²SCAN": 0.99}, {"member": "cell 2, site 117", "note": "Its own metals are InZn.", "r²SCAN": 0.88}, {"member": "cell 2, site 154", "note": "Its own metals are InZn.", "r²SCAN": 0.44}, {"member": "cell 3, site 118", "note": "Its own metals are In3.", "r²SCAN": 0.71}, {"member": "cell 3, site 70", "note": "Its own metals are In.", "r²SCAN": 1.25}, {"member": "cell 3, site 93", "note": "Its own metals are InZn.", "r²SCAN": 0.74}, {"member": "cell 4, site 132", "note": "Its own metals are In.", "r²SCAN": 1.24}, {"member": "cell 4, site 153", "note": "Its own metals are InW. Its defect led to a lower form of the cell.", "r²SCAN": 0.97}, {"member": "cell 4, site 76", "note": "Its own metals are In2.", "r²SCAN": 1.08}, {"member": "cell 5, site 111", "note": "Its own metals are Zn2.", "r²SCAN": 0.35}, {"member": "cell 5, site 116", "note": "Its own metals are InZn.", "r²SCAN": 0.93}, {"member": "cell 5, site 118", "note": "Its own metals are InZn.", "r²SCAN": 1.1}, {"member": "cell 6, site 67", "note": "Its own metals are In2. Its defect led to a lower form of the cell.", "r²SCAN": 1.13}, {"member": "cell 6, site 97", "note": "Its own metals are InZn.", "r²SCAN": 1.42}]}, {"quantity": "the barrier of the lowest hop found at charge +1 (the proton moves to another O), in eV", "methods_and_checks": ["Plane-wave PAW DFT, in periodic amorphous cells of 52 to 72 metal atoms that a learned potential quenched and r²SCAN relaxed. r²SCAN found the structures, and the hybrids are single points there. DD-PBE0 has 1/ε∞ of exact exchange, and HISS is a double range-separated hybrid. \"HSE06, relaxed\" is no single point, but has each structure converged again in HSE06. At each charge DFT relaxed starting structures about the site, and for a full shell that stayed there a learned potential proposed more. The lowest form at the site was taken, which needn't be the lowest in the cell. Where hops were searched, it then settled, step by step, into any lower minimum that it reaches with its electrons kept, either over less than 0.2 eV or, if that minimum is no hop away, by a way no higher than its lowest hop. Values are for the settled form unless they say otherwise. No search was made for single electrons on one or two W ions, which r²SCAN may not hold. H was searched throughout one sphere, of radius 3.5 Å about an O, so its forms lie at different places. At +1 it's a hydroxyl. At −1 it was searched as H⁻ on metal, and separately as a hydroxyl beside two electrons that metals trap within 4.2 Å of the H, and a level takes the lower of those in each method unless it says otherwise. That second search mostly began by drawing two metals together as the O between them made way, or by making room for a lone pair on any Sn, Sb or Ge. It had no learned potential, hops or settling, so how fast its form arises is unknown, and charge 0 wasn't started from it. A hop moves an O or H by over 1.5 Å to another site, or changes what an H is bonded to. It keeps any trapped electrons at every minimum and saddle on its way, and in r²SCAN has a barrier back of at least 0.15 eV. Its barrier is r²SCAN's highest saddle over the start, with no zero-point energy or correction for images. Where it has several, those within 0.1 eV of that one were tested too, and some lower ones, as where its prefactor is large. Its rate adds the waiting time over any of them that lengthens the wait by a quarter or more in some method. An untested one may still be the slowest. A rate is along that one way, and counts no time in any minimum but the start. A hop's end may fall further. A single hop may be undone, so these aren't the activation energies of diffusion. A hop is a site's lowest of its sort in r²SCAN, even where the defect would sooner ionise. A site has no value where none of that sort was converged, and may have none where its search suggests a lower one, so those that have one needn't be typical. Nor has it one in a method in which the hop is shallow, with a filled level at its start or a counted saddle over the conduction edge or within 0.3 eV of it. A random sample of defects was repeated, across some tens of amorphous oxides of In or Sn with various other cations. Against the RPA at the same structures, 227 barriers differed by 14% of their mean in r²SCAN, 8% in HSE06, 7% in DD-PBE0 and 18% in HISS (root mean squares). On average r²SCAN's were 7% lower, and HISS's 7% higher. The following tests are of the same methods in amorphous In–Ga–Zn oxides, and not in this film. Converged again in cells eight times as large, in r²SCAN at the lower cutoff, 61 barriers moved by 0.10 eV (root mean square; 12% of their mean), and most where the defect rearranges the film widely. Nine more had saddles whose filled level lay over r²SCAN's conduction edge or within 0.3 eV of it, and at least four of those ionised. Even with their electrons kept at the defect, the nine fell by 25% on average (17% in HSE06 at those structures), and two by over 75%. Nothing that this method gives for defects in this film has been checked against measurements. Against six measured amorphous oxides with Sn or Mg, HSE06's gaps were on average 31% too narrow, and HISS's and DD-PBE0's 12 and 15% off (root mean squares). What follows is of the same method in oxides of In, Ga and Zn alone. We found no measurement of single hops in a film, or of H⁻'s, so only H⁺'s long-range diffusion was tested. For H⁺ in crystalline In₂O₃, HSE06's diffusivity at 450 °C was 6 times the measured one, within our bar of 30 times, but its activation energy was 44% (0.21 eV) too high, which misses our bar of 25%. In amorphous InGaZnO₄, HSE06's diffusivity (a geometric mean of eight cells) was off from four measured ones by a factor of 12 (from the logarithms' root mean square), within the bar of 30, being about 12 times too low at 100 °C and 19 times too high at 400. Its activation energy was 54% (0.44 eV) over the slope through those four, which misses the bar of 25%, and the other methods' were 46 to 68% over. The search was widened after the first comparison, in which HSE06 had a factor of 14 and 61%. The four are from one study, by way of a later paper's figure, of films rich in H whose ratio we took to be 1:1:1, and don't lie on one line: deuterium's slope up to 200 °C is 0.89 eV, and H's from 300 °C is 1.29. In crystalline ZnO, where we set no bar as measured slopes disagree, HSE06's diffusivity at 300 °C was about 85 times two measured ones, which traps may lower. Models of films' anneals and transistors' drift that were built on like calculations have missed their tests against measurements."], "members": [{"member": "cell 1, site 63", "note": "Its own metals are In2W.", "r²SCAN": 0.26}, {"member": "cell 1, site 86", "note": "Its own metals are In2Zn.", "r²SCAN": 0.87}, {"member": "cell 2, site 117", "note": "Its own metals are InZn2."}, {"member": "cell 2, site 154", "note": "Its own metals are In3.", "r²SCAN": 0.84}, {"member": "cell 3, site 118", "note": "Its own metals are InW.", "r²SCAN": 0.41}, {"member": "cell 3, site 70", "note": "Its own metals are In2W.", "r²SCAN": 0.7}, {"member": "cell 3, site 93", "note": "Its own metals are Zn3.", "r²SCAN": 1.12}, {"member": "cell 4, site 132", "note": "Its own metals are In2Zn.", "r²SCAN": 0.74}, {"member": "cell 4, site 76", "note": "Its own metals are In2W.", "r²SCAN": 0.49}, {"member": "cell 5, site 111", "note": "Its own metals are In3.", "r²SCAN": 0.44}, {"member": "cell 5, site 116", "note": "Its own metals are In2Zn.", "r²SCAN": 0.33}, {"member": "cell 5, site 118", "note": "Its own metals are InZn.", "r²SCAN": 0.85}, {"member": "cell 6, site 67", "note": "Its own metals are In3. Its defect led to a lower form of the cell.", "r²SCAN": 1.08}, {"member": "cell 6, site 97", "note": "Its own metals are In2.", "r²SCAN": 0.98}]}, {"quantity": "the barrier of the lowest hop found at charge −1 (from H on metal to a hydroxyl), in eV", "methods_and_checks": ["Plane-wave PAW DFT, in periodic amorphous cells of 52 to 72 metal atoms that a learned potential quenched and r²SCAN relaxed. r²SCAN found the structures, and the hybrids are single points there. DD-PBE0 has 1/ε∞ of exact exchange, and HISS is a double range-separated hybrid. \"HSE06, relaxed\" is no single point, but has each structure converged again in HSE06. At each charge DFT relaxed starting structures about the site, and for a full shell that stayed there a learned potential proposed more. The lowest form at the site was taken, which needn't be the lowest in the cell. Where hops were searched, it then settled, step by step, into any lower minimum that it reaches with its electrons kept, either over less than 0.2 eV or, if that minimum is no hop away, by a way no higher than its lowest hop. Values are for the settled form unless they say otherwise. No search was made for single electrons on one or two W ions, which r²SCAN may not hold. H was searched throughout one sphere, of radius 3.5 Å about an O, so its forms lie at different places. At +1 it's a hydroxyl. At −1 it was searched as H⁻ on metal, and separately as a hydroxyl beside two electrons that metals trap within 4.2 Å of the H, and a level takes the lower of those in each method unless it says otherwise. That second search mostly began by drawing two metals together as the O between them made way, or by making room for a lone pair on any Sn, Sb or Ge. It had no learned potential, hops or settling, so how fast its form arises is unknown, and charge 0 wasn't started from it. A hop moves an O or H by over 1.5 Å to another site, or changes what an H is bonded to. It keeps any trapped electrons at every minimum and saddle on its way, and in r²SCAN has a barrier back of at least 0.15 eV. Its barrier is r²SCAN's highest saddle over the start, with no zero-point energy or correction for images. Where it has several, those within 0.1 eV of that one were tested too, and some lower ones, as where its prefactor is large. Its rate adds the waiting time over any of them that lengthens the wait by a quarter or more in some method. An untested one may still be the slowest. A rate is along that one way, and counts no time in any minimum but the start. A hop's end may fall further. A single hop may be undone, so these aren't the activation energies of diffusion. A hop is a site's lowest of its sort in r²SCAN, even where the defect would sooner ionise. A site has no value where none of that sort was converged, and may have none where its search suggests a lower one, so those that have one needn't be typical. Nor has it one in a method in which the hop is shallow, with a filled level at its start or a counted saddle over the conduction edge or within 0.3 eV of it. A random sample of defects was repeated, across some tens of amorphous oxides of In or Sn with various other cations. Against the RPA at the same structures, 227 barriers differed by 14% of their mean in r²SCAN, 8% in HSE06, 7% in DD-PBE0 and 18% in HISS (root mean squares). On average r²SCAN's were 7% lower, and HISS's 7% higher. The following tests are of the same methods in amorphous In–Ga–Zn oxides, and not in this film. Converged again in cells eight times as large, in r²SCAN at the lower cutoff, 61 barriers moved by 0.10 eV (root mean square; 12% of their mean), and most where the defect rearranges the film widely. Nine more had saddles whose filled level lay over r²SCAN's conduction edge or within 0.3 eV of it, and at least four of those ionised. Even with their electrons kept at the defect, the nine fell by 25% on average (17% in HSE06 at those structures), and two by over 75%. Nothing that this method gives for defects in this film has been checked against measurements. Against six measured amorphous oxides with Sn or Mg, HSE06's gaps were on average 31% too narrow, and HISS's and DD-PBE0's 12 and 15% off (root mean squares). What follows is of the same method in oxides of In, Ga and Zn alone. We found no measurement of single hops in a film, or of H⁻'s, so only H⁺'s long-range diffusion was tested. For H⁺ in crystalline In₂O₃, HSE06's diffusivity at 450 °C was 6 times the measured one, within our bar of 30 times, but its activation energy was 44% (0.21 eV) too high, which misses our bar of 25%. In amorphous InGaZnO₄, HSE06's diffusivity (a geometric mean of eight cells) was off from four measured ones by a factor of 12 (from the logarithms' root mean square), within the bar of 30, being about 12 times too low at 100 °C and 19 times too high at 400. Its activation energy was 54% (0.44 eV) over the slope through those four, which misses the bar of 25%, and the other methods' were 46 to 68% over. The search was widened after the first comparison, in which HSE06 had a factor of 14 and 61%. The four are from one study, by way of a later paper's figure, of films rich in H whose ratio we took to be 1:1:1, and don't lie on one line: deuterium's slope up to 200 °C is 0.89 eV, and H's from 300 °C is 1.29. In crystalline ZnO, where we set no bar as measured slopes disagree, HSE06's diffusivity at 300 °C was about 85 times two measured ones, which traps may lower. Models of films' anneals and transistors' drift that were built on like calculations have missed their tests against measurements."], "members": [{"member": "cell 1, site 63", "note": "Its own metals are InZn.", "r²SCAN": 0.63}, {"member": "cell 1, site 86", "note": "Its own metals are InW.", "r²SCAN": 1.02}, {"member": "cell 2, site 154", "note": "Its own metals are InZn.", "r²SCAN": 1.06}, {"member": "cell 3, site 118", "note": "Its own metals are In3.", "r²SCAN": 0.7}, {"member": "cell 3, site 70", "note": "Its own metals are In.", "r²SCAN": 0.72}, {"member": "cell 3, site 93", "note": "Its own metals are InZn.", "r²SCAN": 1.11}, {"member": "cell 4, site 132", "note": "Its own metals are In.", "r²SCAN": 1.44}, {"member": "cell 4, site 76", "note": "Its own metals are In2.", "r²SCAN": 0.61}, {"member": "cell 5, site 116", "note": "Its own metals are InZn.", "r²SCAN": 1.18}, {"member": "cell 5, site 118", "note": "Its own metals are InZn.", "r²SCAN": 1.09}, {"member": "cell 6, site 151", "note": "Its own metals are In.", "r²SCAN": 0.77}, {"member": "cell 6, site 67", "note": "Its own metals are In2. Its defect led to a lower form of the cell.", "r²SCAN": 1.32}, {"member": "cell 6, site 97", "note": "Its own metals are InZn.", "r²SCAN": 0.96}]}]}